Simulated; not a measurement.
{"formula": "CaV2O4", "space_group": "P2_1/m", "property": "electric field gradients and quadrupole couplings", "method": {"name": "r²SCAN+U (U = 1 eV on V)", "program": "dft", "known_error": "In our tests on 74 crystals, none a known magnet or with a U, 83 quadrupole couplings lay typically 10% from the measured ones, but small ones can be far off, and in four salts with nearly degenerate d orbitals Fe's Mössbauer splittings were mostly 1.6 to 3 times too large."}, "notes": ["The gradients are for atoms at rest. Vzz is the tensor's principal value of largest size. A coupling is the size of eQVzz/h, for the isotope's tabulated quadrupole moment Q (Stone, IAEA, INDC(NDS)-0833, 2021). A site's number counts its element's sites in the structure's order.", "The gradients are those of the magnetic state, whose order, uneven filling of the orbitals or slight distortion can give a site a gradient or an asymmetry that the structure's symmetry forbids. Where it makes a site's atoms differ, the largest is given. An NQR line leaves out the hyperfine field of that order, which would split it.", "The remaining notes are on the crystal's structure and ground state.", "In our tests on oxides, the gap in r²SCAN with a U missed measured ones by 0.5 eV on average, and was about as often too wide as too narrow.", "r²SCAN+U can choose the wrong magnetic order, or give one to a crystal that really has none."], "caution": "Some of these results are doubtful; see the notes after them.", "structure": {"cell": {"a": 5.117, "b": 11.111, "c": 5.898, "beta": 90.62}, "sites": [["Ca", "2e", 0.1586, 0.25, 0.2589], ["Ca", "2e", 0.5309, 0.25, 0.762], ["V", "2a", 0, 0, 0], ["V", "2c", 0, 0, 0.5], ["V", "4f", 0.4886, 0.5103, 0.7502], ["O", "4f", 0.1557, 0.5995, 0.749], ["O", "4f", 0.18, 0.588, 0.2505], ["O", "4f", 0.3372, 0.104, 0.5133], ["O", "4f", 0.3372, 0.1048, 0.0053]], "relaxed_in": "r²SCAN+U (U = 1 eV on V)", "starting_structure": "a calculated one from the Materials Project"}, "values": {"sites": {"Ca1": {"Vzz_1e21_V_per_m2": -4.06, "asymmetry": 0.22, "isotope": "43Ca", "quadrupole_coupling_size_MHz": 4.01, "highest_NQR_line_MHz": 0.854}, "Ca2": {"Vzz_1e21_V_per_m2": -4.89, "asymmetry": 0.35, "isotope": "43Ca", "quadrupole_coupling_size_MHz": 4.83, "highest_NQR_line_MHz": 1.02}, "V1": {"Vzz_1e21_V_per_m2": -6.22, "asymmetry": 0.95, "Vzz_axis": "at 72° to its shortest bond (to O)", "isotope": "51V", "quadrupole_coupling_size_MHz": 7.82, "highest_NQR_line_MHz": 1.51}, "V2": {"Vzz_1e21_V_per_m2": -6.24, "asymmetry": 0.82, "Vzz_axis": "at 57° to its shortest bond (to O)", "isotope": "51V", "quadrupole_coupling_size_MHz": 7.84, "highest_NQR_line_MHz": 1.56}, "V3": {"Vzz_1e21_V_per_m2": -6.51, "asymmetry": 0.28, "Vzz_axis": "towards a neighbouring O", "isotope": "51V", "quadrupole_coupling_size_MHz": 8.18, "highest_NQR_line_MHz": 1.74}, "O1": {"Vzz_1e21_V_per_m2": 1.64, "asymmetry": 0.81, "isotope": "17O", "quadrupole_coupling_size_MHz": 1.01, "highest_NQR_line_MHz": 0.277}, "O2": {"Vzz_1e21_V_per_m2": 0.81, "asymmetry": 0.91, "isotope": "17O", "quadrupole_coupling_size_MHz": 0.499, "highest_NQR_line_MHz": 0.134}, "O3": {"Vzz_1e21_V_per_m2": 1.04, "asymmetry": 0.93, "isotope": "17O", "quadrupole_coupling_size_MHz": 0.641, "highest_NQR_line_MHz": 0.171}, "O4": {"Vzz_1e21_V_per_m2": 1.2, "asymmetry": 0.29, "isotope": "17O", "quadrupole_coupling_size_MHz": 0.741, "highest_NQR_line_MHz": 0.219}}}, "ground_state": {"method": "r²SCAN+U", "program": "dft", "energy_above_hull_meV_per_atom": 23, "magnetic_order": "antiferromagnetic"}, "notes_on_the_results": {"notes": ["By Löwdin's projections, V1's d orbitals hold 3.32 electrons, and dxy + dx²−y² − (dxz + dyz)/2 − dz² is −0.53, with z along the axis of Vzz; V2's d orbitals hold 3.31 electrons, and dxy + dx²−y² − (dxz + dyz)/2 − dz² is −0.50, with z along the axis of Vzz; V3's d orbitals hold 3.34 electrons, and dxy + dx²−y² − (dxz + dyz)/2 − dz² is −0.67, with z along the axis of Vzz. These counts move charge from anions to cations, so they compare only between sites with like neighbours, and to about 0.03 electron. A positive imbalance makes Vzz more positive, but uneven p orbitals, which aren't counted, often outweigh it.", "Where the asymmetry is near 1, Vzz's sign and axis say little.", "The remaining notes are on the crystal's structure and ground state.", "The crystal's relaxation began in space group P2_1 with 28 atoms in the primitive cell, and ended within 0.03 Å of the higher symmetry of space group P2_1/m.", "The crystal lies 23 meV per atom above another structure of this formula, one from the Materials Project in space group P2_1/c.", "The electrons with a U may settle in several states, and this is the lowest that a search found in this cell."]}, "run_times": {"this_property": ["r²SCAN+U single point with electric field gradients (56 atoms, 60 k-points, spin-polarised): 2.1 min on 16 vCPUs (AMD EPYC).", "r²SCAN+U single point (56 atoms, 60 k-points, spin-polarised): 4.3 min on 16 vCPUs (Intel Xeon).", "Together these used 1.7 vCPU-hours."]}}